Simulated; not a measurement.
{"formula": "Sr3Ta2O8", "space_group": "C2/c", "property": "Seebeck coefficient against doping and temperature", "of": {"carriers": "holes"}, "method": {"name": "Boltzmann equation at a constant relaxation time, on HSE06's bands with spin–orbit coupling, as our own script fitted them to its levels and r²SCAN's", "program": "The DFT code and BoltzTraP2 26.3.1", "known_error": "In our only tests with gaps over 1 eV in r²SCAN, on three oxides and TiCoSb, whose gaps reach 2.2 eV, it fell short of all 14 measured coefficients, typically by a third. Our checks add no k-points between the lines that a note describes, so a value can occasionally be off by several times what they show, above all where many bands cross near an edge, as in a supercell."}, "notes": ["Each mass is that of one parabolic band with as many holes and the same conductivity or Seebeck coefficient.", "While one sign of carrier conducts, the coefficient depends on how the relaxation time changes with energy, and not on its length. The second set of values has scattering in proportion to the density of states, which in doped crystals missed measurements by more, nearly always falling short, and sometimes had the wrong sign.", "Doping only moves the Fermi level in the static crystal's bands, which is crude at 10²¹ per cm³. Phonon drag and polarons are left out, and whether the crystal can be so doped or so heated isn't calculated.", "The remaining notes are on the crystal's structure and ground state.", "In a wide-gap oxide of Ti, V, Nb, Ta, Mo or W, the gap in r²SCAN is typically 0 to 15% below the measured edge of absorption, by our tests."], "caution": "Some of these results are doubtful; see the notes after them.", "values": {"net_doping_per_cm3": [1e+18, 1e+19, 1e+20, 1e+21], "seebeck_coefficient_microvolt_per_K": {"300 K": [753, 555, 356, 154], "600 K": [795, 597, 398, 198], "900 K": [825, 626, 428, 228]}, "seebeck_coefficient_with_scattering_by_density_of_states_microvolt_per_K": {"300 K": [758, 560, 362, 164], "600 K": [797, 599, 400, 198], "900 K": [822, 624, 426, 225]}, "seebeck_coefficient_by_axis_microvolt_per_K": {"best conducting": {"300 K": [756, 558, 359, 156], "600 K": [790, 592, 393, 191], "900 K": [814, 616, 417, 217]}, "second": {"300 K": [739, 541, 342, 145], "600 K": [812, 613, 415, 219], "900 K": [852, 654, 456, 257]}, "third": {"300 K": [null, null, null, null], "600 K": [null, null, null, null], "900 K": [null, null, null, null]}}, "conductivity_over_relaxation_time_1e18_per_ohm_m_s": {"300 K": [0.0033, 0.033, 0.32, 2.9], "600 K": [0.0022, 0.022, 0.22, 2.0], "900 K": [0.0017, 0.017, 0.17, 1.6]}, "conductivity_over_relaxation_time_by_axis_1e18_per_ohm_m_s": {"best conducting": {"300 K": [0.0077, 0.077, 0.77, 7.1], "600 K": [0.0053, 0.053, 0.53, 4.8], "900 K": [0.0039, 0.039, 0.38, 3.6]}, "second": {"300 K": [0.0018, 0.018, 0.18, 1.5], "600 K": [0.0013, 0.013, 0.13, 1.2], "900 K": [0.0011, 0.011, 0.11, 1.0]}, "third": {"300 K": [null, null, null, null], "600 K": [null, null, null, null], "900 K": [null, null, null, null]}}, "fermi_level_below_the_valence_band_top_eV": {"300 K": [-0.18, -0.12, -0.06, 0.01], "600 K": [-0.4, -0.28, -0.16, -0.04], "900 K": [-0.64, -0.46, -0.28, -0.09]}, "conductivity_mass_in_electron_masses": {"300 K": [8.7, 8.7, 8.7, 9.6], "600 K": [13, 13, 13, 14], "900 K": [17, 17, 17, 18]}, "seebeck_mass_in_electron_masses": {"300 K": [7.5, 7.5, 7.4, 6.3], "600 K": [5.2, 5.2, 5.1, 4.7], "900 K": [4.3, 4.3, 4.3, 4.1]}, "highest_power_factor_over_relaxation_time_1e10_W_per_m_K2_s": {"300 K": 7.3, "600 K": 8.0, "900 K": 8.2}, "doping_at_that_power_factor_per_cm3": {"300 K": 6e+20, "600 K": 1e+21, "900 K": 1e+21}, "seebeck_coefficient_at_that_power_factor_microvolt_per_K": {"300 K": 195, "600 K": 198, "900 K": 228}, "gap_of_these_bands_eV": 5.6}, "structure": {"cell": {"a": 9.884, "b": 9.082, "c": 9.61, "beta": 112.72}, "sites": [["Sr", "4e", 0, 0.2393, 0.25], ["Sr", "8f", 0.1845, 0.0534, 0.0027], ["Ta", "8f", 0.0668, 0.357, 0.6228], ["O", "8f", 0.0467, 0.4499, 0.4134], ["O", "8f", 0.0552, 0.1774, 0.5208], ["O", "8f", 0.1199, 0.2914, 0.8459], ["O", "8f", 0.2311, 0.0886, 0.297]], "relaxed_in": "r²SCAN", "starting_structure": "a calculated one from the Alexandria database"}, "ground_state": {"method": "r²SCAN", "program": "dft", "energy_above_hull_meV_per_atom": 68, "magnetic_order": "none"}, "notes_on_the_results": {"notes": ["The holes are so heavy that they may hop rather than move in bands, which the calculation assumes.", "The bands are r²SCAN's, corrected by a fit to HSE06's own levels at 34 k-points. Near the edges the fit misses a point that is left out of it by about 2 meV, on average.", "The bands have a gap of 5.60 eV, against a gap of 4.45 eV in r²SCAN with spin–orbit coupling.", "Within 0.3 eV of their top, the valence bands have maxima at Γ (one valley), at the zone-boundary point k = (1, 0, 0) (one valley, 0.11 eV lower) and at Γ (one valley, 0.17 eV lower). Here k is in the reciprocal axes of the conventional cell. Valleys with a barrier of under 15 meV between them count as one. Where two bands cross, the interpolation can make the crossing look like a valley.", "The sums count the calculated bands' states within 1.2 eV of the band edges, with BoltzTraP2's limit on the Fermi function's argument (fd._FD_XMAX) set to 60. For the second set, our script finds the mean squared velocity at each energy in bins of 0.005 meV, on up to eight randomly shifted k-meshes.", "BoltzTraP2 interpolated the bands from 418 k-points that symmetry leaves distinct, and misses further points near the edges by about 1 meV. The crystal's lattice planes lie up to 8.9 Å apart, so each k-point near a band edge was put on a line of 12 across the zone, at right angles to those planes. As a check, the sums were repeated with lines of half as many, and with a Fourier series that is smoother from one line to the next, each time with other random shifts. That changes the given tables of Seebeck coefficients and conductivities by 3% or less, with a coefficient's size taken as at least 86 μV/K and at most 500. Any that it changes by over 5%, or doesn't give, is null, as is an axis's coefficient wherever its conductivity is. So is any mass or power factor that rests on one, or itself changes by over 10%, or whose best doping isn't settled.", "The values without an axis are for grains of all orientations side by side. In so low a symmetry the axes are the conductivity's principal ones, which are found anew at each doping and temperature. It can conduct under 5% as well along the third as it does at best, so the coefficient there is of little use.", "The highest power factor is sought among the dopings of 10¹⁷ to 10²¹ per cm³ that give the coefficient the carriers' own sign, and leave the Fermi level within 0.5 eV of the gap. At 600 and 900 K it is still rising at one of those limits."]}, "run_times": {"this_property": ["r²SCAN+SOC single point with band energies, 5 runs (26 atoms, 30 k-points): from 21 s (bands at 4 k-points) to 94 s (bands at 65 k-points) on 16 vCPUs (AMD EPYC), summing to 4.7 min.", "Gaussian-process model of a hybrid's correction to the bands, 3 runs: 1 to 2 s each on 4 vCPUs (AMD EPYC), summing to 5 s.", "HSE06+SOC single point with band energies, 3 runs (26 atoms, 9 k-points, light settings): from 91 s (bands at 9 k-points) to 1.8 min (bands at 12 k-points) on 32 vCPUs (AMD EPYC), summing to 5.0 min.", "r²SCAN+SOC single point with band energies, 5 runs (26 atoms, 30 k-points): from 58 s to 2.6 min (both of those: bands at 57 k-points) on 16 vCPUs (Intel Xeon), summing to 8.4 min.", "BoltzTraP2, band interpolation and Boltzmann transport, 3 runs (26 atoms, 25 bands): from 30 s to 34 s (both of those: 418 irreducible k-points) on 4 vCPUs (Intel Xeon), summing to 97 s.", "BoltzTraP2, band interpolation and search for valleys (26 atoms, 25 bands, 136 irreducible k-points): 3 s on 4 vCPUs (Intel Xeon).", "Together these used 6.3 vCPU-hours."]}}